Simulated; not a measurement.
{"formula": "Sc3Zr3IrTe2", "space_group": "P-62m", "property": "optical response and colour of a metal", "method": {"name": "r²SCAN", "program": "dft", "known_error": "In our tests on 21 metals, its reflectance near 633 nm missed the measured one by 4 percentage points in the median, but by 19 to 28 in copper, TiN and AuAl₂, and in an earlier test by 38 in VN."}, "notes": ["The spectrum is that of independent particles, without local fields or spin–orbit coupling. The free electrons' damping isn't calculated, but taken as 0.1 eV. The transitions between bands are smeared by 0.1 eV, and their lifetimes, which would smooth peaks and dips, are left out.", "A reflectance is a flat surface's at normal incidence, and the colour is that of its mirror reflection in daylight. They and ε are means over polarisations. The film is free-standing and has that mean ε, and the sunlight is AM1.5G. The sphere is far smaller than the wavelength, and a value for a range is a mean over photon energy. The dip is the lowest clear local minimum from 390 to 750 nm, and its place is only rough.", "The lowest plasmon is taken as the first energy at which ε₁ rises through zero with an ε₂ under 2, or under 5 if that zero is sharp. The strongest peak of energy loss can lie far higher. Over 8 eV ε₁ often grazes zero, so the plasmon can be many eV wide, and another zero could have counted. Its energy hasn't been tested against measurement."], "values": {"unscreened_plasma_energy_of_free_electrons_eV": 2.89, "least_unscreened_plasma_energy_over_polarisations_eV": 1.76, "polarisation_of_plasmon_and_onset": "along c", "lowest_plasmon_eV": 16.32, "interband_onset_eV": null, "reflectance_percent": {"450 nm": 41, "550 nm": 51, "633 nm": 53, "650 nm": 54}, "permittivity_at_633_nm": {"ε1": -0.83, "ε2": 16}, "dip_in_reflectance": {"wavelength_nm": 470, "reflectance_percent": 38}, "interband_ε2": {"0.5 eV": 61, "0.75 eV": 44, "1 eV": 33, "1.25 eV": 31, "1.5 eV": 22, "2 eV": 15, "3 eV": 11, "5 eV": 7.8}, "plasmonic_quality_−ε1/ε2_at_633_nm": 0.05, "colour_CIELAB": {"L*": 76, "a*": -2, "b*": 10, "C*": 10}, "sunlight_absorbed_by_an_opaque_piece_percent": 45, "daylight_through_a_10_nm_film_percent": 30, "width_of_hyperbolic_range_eV": 0.0, "absorption_of_a_small_sphere_in_water_um2_per_um3": {"400 to 700 nm": 17, "700 to 1350 nm": 5.4}, "mean_interband_ε2_from_800_to_2500_nm": 37}, "structure": {"cell": {"a": 7.872, "c": 3.707}, "sites": [["Sc", "3f", 0.3984, 0, 0], ["Zr", "3g", 0.7537, 0, 0.5], ["Ir", "1a", 0, 0, 0], ["Te", "2d", "1/3", "2/3", 0.5]], "relaxed_in": "r²SCAN", "starting_structure": "a calculated one from the Open Quantum Materials Database"}, "ground_state": {"method": "r²SCAN", "program": "dft", "energy_above_hull_meV_per_atom": 21, "magnetic_order": "none"}, "notes_on_the_results": {"notes": ["The free electrons' plasma energy is 2.89 eV (1.8 across c and 4.4 along c). The plasmon is given for light polarised along c, where the crystal conducts best. That polarisation's ε₁ first rises through zero at 1.06 eV, but with an ε₂ of 32 that is too damped to count as a plasmon. The lowest zero that is sharp, or has little loss, is the plasmon at 16.32 eV.", "Up to 8 eV, the mean ε₂ of the transitions between bands has a local peak of 15 at 3.5 eV. For light polarised along c, the ε₂ of the transitions between bands is already over 1 at 0.3 eV, the lowest energy that is looked at, so no onset is given. A clear window, in which it stays under 1 just above the plasmon, is looked for only where the plasmon lies under 5 eV.", "At 633 nm, by axis, ε is 3.8 + 16i across c and −10 + 15i along c. Depending on the polarisation, it reflects 47% across c and 66% along c, a contrast of 19 points.", "Between 0.5 and 5 eV, a small sphere of it in water absorbs with its most prominent peak at 2.52 eV, where its cross-section for each volume is 24 μm² per μm³ and ε is −1.6 + 7.1i for the polarisation that absorbs most. By 5 eV that cross-section has risen further, to 55. The sphere's plasmon needs ε₁ near −3.5 and a small ε₂.", "From 1.34 eV to 2.57 eV, ε₁ is negative for one polarisation and positive for another, and that is the widest of several such stretches. But to count as hyperbolic it has to be larger in size than ε₂ in both, and no such range is 0.05 eV wide. Within that stretch it comes nearest at 2.04 eV, where ε is 4.4 + 17i across c and −7.5 + 12i along c."]}, "run_times": {"this_property": ["r²SCAN single point with independent-particle optics (9 atoms, 432 k-points, 154 bands, k·p interpolation between the k-points): 1.9 min on 4 vCPUs (AMD EPYC)."]}}